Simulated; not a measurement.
{"formula": "Y2NbIr4Ga3", "space_group": "P-4m2", "property": "Mössbauer parameters", "of": {"nucleus": "193Ir"}, "method": {"name": "r²SCAN", "program": "dft", "known_error": "These runs use's own PAW data, which differ from the ground state's."}, "notes": ["Spin–orbit coupling is left out, which can move the gradients at and beside Ir. In our tests it moved some heavy elements' by next to nothing, and Bi's in Bi₂Se₃ by over half.", "Where the asymmetry is near 1, the signs and Vzz's axis say little."], "values": {"sites": {"Ir1": {"isomer_shift_mm_per_s": 0.01, "quadrupole_splitting_mm_per_s": 4.6, "Vzz_1e21_V_per_m2": 29.8, "asymmetry": 0, "Vzz_axis": "along c"}, "Ir2": {"isomer_shift_mm_per_s": 0.01, "quadrupole_splitting_mm_per_s": 4.08, "Vzz_1e21_V_per_m2": 26.5, "asymmetry": 0, "Vzz_axis": "along c"}, "Ir3": {"isomer_shift_mm_per_s": 1.65, "quadrupole_splitting_mm_per_s": -4.86, "Vzz_1e21_V_per_m2": -28.1, "asymmetry": 0.88, "Vzz_axis": "along c (towards a neighbouring Ga)"}}, "mean_isomer_shift_mm_per_s": 0.83}, "structure": {"cell": {"a": 4.162, "c": 10.636}, "sites": [["Y", "2g", 0, 0.5, 0.2769], ["Nb", "1a", 0, 0, 0], ["Ir", "1c", 0.5, 0.5, 0.5], ["Ir", "1d", 0, 0, 0.5], ["Ir", "2g", 0, 0.5, 0.8592], ["Ga", "1b", 0.5, 0.5, 0], ["Ga", "2g", 0, 0.5, 0.6261]], "relaxed_in": "r²SCAN", "starting_structure": "a calculated one from the Alexandria database"}, "ground_state": {"method": "r²SCAN", "program": "dft", "energy_above_hull_meV_per_atom": 56, "magnetic_order": "none"}, "notes_on_the_results": {"notes": ["The parameters are for atoms at rest. Velocities are for the γ ray of 73 keV. The splitting has the sign of eQVzz, for the ground level's tabulated quadrupole moment Q of +751 mb (Stone, IAEA, INDC(NDS)-0833, 2021). A site's number counts its element's sites in the structure's order.", "By Löwdin's projections in the DFT code, Ir1's d orbitals hold 8.11 electrons, and dxy + dx²−y² − (dxz + dyz)/2 − dz² is −0.12, with z along the axis of Vzz; Ir2's d orbitals hold 8.10 electrons, and dxy + dx²−y² − (dxz + dyz)/2 − dz² is −0.15, with z along the axis of Vzz; Ir3's d orbitals hold 8.05 electrons, and dxy + dx²−y² − (dxz + dyz)/2 − dz² is +0.08, with z along the axis of Vzz. These counts move charge from anions to cations, so they compare only between sites with like neighbours, and to about 0.03 electron. A positive imbalance makes Vzz more positive, but uneven p orbitals, which aren't counted, often outweigh it.", "The isomer shift is against Ir metal, from the density at the nucleus by a straight line that is fitted to the measured shifts of 7 sites. So few sites make the known error itself unsure, and five of them are complex ions, which we calculated in salts of our own choice."]}, "run_times": {"this_property": ["r²SCAN single point with electric field gradients (10 atoms, 2,250 k-points): 3.5 min on 4 vCPUs (Intel Xeon).", "r²SCAN single point with electric field gradients on a coarser k-mesh as a check (10 atoms, 968 k-points): 2.8 min on 4 vCPUs (Intel Xeon).", "r²SCAN single point (10 atoms, 486 k-points): 47 s on 4 vCPUs (AMD EPYC).", "Together these used 28 vCPU-minutes."]}}